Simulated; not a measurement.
{"formula": "FePdBr6", "space_group": "C2/m", "property": "effective masses", "method": {"name": "r²SCAN+U+rVV10 without spin–orbit coupling or phonons, as the bare bands' conductivity masses, averaged over each edge's carriers at 300 K", "program": "The DFT code and BoltzTraP2 26.3.1", "known_error": "We have no test on magnets, whose masses depend strongly on the functional and the U."}, "notes": ["A carrier's mass is the harmonic mean over directions.", "The distance to the next band is the least at one k-point, among the states within 0.1 eV of the edge.", "The moments are held in their order, which a real crystal may have lost at 300 K. Another order, even of nearly the same energy, can halve or double a heavy mass.", "These masses can depend strongly on the U, and with the same U two codes differed by a quarter in one of our tests. Real carriers in such a crystal may hop as small polarons, which are left out.", "The remaining notes are on the crystal's structure and ground state.", "r²SCAN+U+rVV10 can choose the wrong magnetic order, or give one to a crystal that really has none."], "caution": "Some of these results are doubtful; see the notes after them.", "structure": {"cell": {"a": 6.345, "b": 10.977, "c": 6.362, "beta": 109.68}, "sites": [["Fe", "2a", 0, 0, 0], ["Pd", "2d", 0, 0.5, 0.5], ["Br", "4i", 0.2406, 0, 0.7564], ["Br", "8j", 0.2408, 0.3418, 0.7445]], "relaxed_in": "r²SCAN+U+rVV10 (U = 2.5 eV on Fe)", "starting_structure": "a calculated one from the Alexandria database"}, "values": {"electron_mass_mₑ": 0.89, "electron_masses_by_direction_mₑ": {"at 2° from [10−1]": 0.38, "at 2° from [101]": 2.3, "along b": 3.1}, "electron_mass_within_layers_mₑ": 0.66, "electron_density_of_states_mass_mₑ": 1.6, "effective_density_of_conduction_states_at_300_K_per_cm3": 5.2e+19, "distance_to_the_next_conduction_band_of_its_spin_eV": 0.17, "hole_mass_mₑ": 0.64, "hole_masses_by_direction_mₑ": {"at 6° from [10−1]": 0.28, "at 5° from [101]": 0.93, "along b": 14}, "hole_mass_within_layers_mₑ": 0.43, "hole_density_of_states_mass_mₑ": 1.7, "effective_density_of_valence_states_at_300_K_per_cm3": 5.7e+19, "distance_to_the_next_valence_band_of_its_spin_eV": 0.06}, "ground_state": {"method": "r²SCAN+U+rVV10", "program": "dft", "energy_above_hull_meV_per_atom": 62, "magnetic_order": "antiferromagnetic"}, "notes_on_the_results": {"notes": ["The gap of these bands, 0.32 eV, is well under HSE06's, 1.05, but HSE06 can overstate the gaps of such compounds, so either may be the nearer.", "The real crystal may be a metal, without these band edges.", "The magnetic cell is twice as large as the crystal's primitive cell. That folds the bands, so the next band can be the same one, brought from another wavevector.", "The remaining notes are on the crystal's structure and ground state.", "The crystal has moments on Pd, which has no U, and in our tests on such compounds the gap in r²SCAN+U+rVV10 was typically a third of HSE06's."]}, "run_times": {"this_property": ["r²SCAN+U+rVV10 single point with band energies, 6 runs (16 atoms, 96 k-points, spin-polarised): from 41 s (bands at 283 k-points) to 85 s (bands at 260 k-points) on 16 vCPUs (Intel Xeon), summing to 5.8 min.", "BoltzTraP2, band interpolation and Boltzmann transport (16 atoms, 14 bands, 821 irreducible k-points): 33 s on 4 vCPUs (AMD EPYC).", "Together these used 94 vCPU-minutes."]}}